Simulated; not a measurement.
{"formula": "NiTiO3", "space_group": "P1", "property": "refractive index and optical absorption", "method": {"name": "r²SCAN+U by independent particles, moved to HSE06's gap, without excitons, local fields, phonons or spin–orbit coupling", "program": "dft", "known_error": "We have no test on magnets, and in our tests on 54 other crystals with direct gaps over 1.2 eV, it missed the refractive index measured below the gap by 3% on average."}, "notes": ["In a magnet one shift for all transitions is crude, and those within an ion's own shell, which colour many such crystals, are missing.", "The onsets share the error of HSE06's gap. In our tests on 44 magnetic insulators of 3d metals, HSE06 missed the measured gap, mostly an edge of absorption, by 0.7 eV on average, and was usually too wide.", "Coordinates of k are in the reciprocal axes of the conventional cell.", "The remaining notes are on the crystal's structure and ground state.", "In our tests on oxides of divalent Mn or Ni, the gap in r²SCAN with a U was mostly too narrow, by up to 1.8 eV.", "r²SCAN+U can choose the wrong magnetic order, or give one to a crystal that really has none."], "caution": "The crystal's structure or ground state is in some doubt; see the notes after the results.", "structure": {"cell": {"a": 5.029, "b": 5.443, "c": 12.514, "alpha": 93.11, "beta": 90.22, "gamma": 117.32}, "sites": [["Ni", "1a", 0, 0, 0], ["Ni", "1a", 0.0042, 0.0003, 0.5001], ["Ni", "1a", 0.3437, 0.674, 0.6665], ["Ni", "1a", 0.6013, 0.2026, 0.0984], ["Ni", "1a", 0.6712, 0.3358, 0.33], ["Ni", "1a", 0.9374, 0.8776, 0.765], ["Ti", "1a", 0.2712, 0.5496, 0.9297], ["Ti", "1a", 0.2888, 0.5493, 0.4393], ["Ti", "1a", 0.3326, 0.6531, 0.1654], ["Ti", "1a", 0.6344, 0.2155, 0.5973], ["Ti", "1a", 0.6564, 0.3224, 0.8331], ["Ti", "1a", 0.9469, 0.8902, 0.2668], ["O", "1a", 0.0111, 0.6952, 0.9], ["O", "1a", 0.0513, 0.3818, 0.0715], ["O", "1a", 0.125, 0.6103, 0.2994], ["O", "1a", 0.1589, 0.9284, 0.1404], ["O", "1a", 0.2265, 0.1659, 0.3579], ["O", "1a", 0.28, 0.8314, 0.5239], ["O", "1a", 0.3618, 0.3728, 0.5619], ["O", "1a", 0.3821, 0.0587, 0.7346], ["O", "1a", 0.4411, 0.271, 0.9592], ["O", "1a", 0.4935, 0.6026, 0.8071], ["O", "1a", 0.5501, 0.8196, 0.0302], ["O", "1a", 0.5973, 0.5128, 0.1959], ["O", "1a", 0.6843, 0.0292, 0.2325], ["O", "1a", 0.6874, 0.7033, 0.3975], ["O", "1a", 0.7742, 0.9524, 0.6333], ["O", "1a", 0.8425, 0.2877, 0.469], ["O", "1a", 0.8912, 0.4944, 0.6949], ["O", "1a", 0.9235, 0.1824, 0.8672]], "relaxed_in": "r²SCAN+U (U = 2.4 eV on Ni and 1.4 eV on Ti)", "starting_structure": "a calculated one from the Alexandria database"}, "values": {"refractive_index_at_long_wavelengths": 2.26, "electronic_permittivity": 5.12, "refractive_index_at_589_nm": 2.35, "refractive_index_at_589_nm_by_polarisation": {"at 38° from b": 2.28, "at 38° from c": 2.38, "at 36° from a": 2.38}, "birefringence_at_long_wavelengths": 0.094, "birefringence_at_589_nm": 0.103, "abbe_number": 20, "onset_of_direct_absorption_at_1_per_μm_eV": 3.8, "onset_above_band_gap_eV": 0.15, "onset_of_direct_absorption_at_10_per_μm_eV": 4.28, "direct_absorption_at_589_nm_per_μm": 0, "efficiency_of_an_ideal_solar_cell_0.5_μm_thick_by_direct_absorption_percent": 0.3}, "ground_state": {"method": "r²SCAN+U", "program": "dft", "energy_above_hull_meV_per_atom": 16, "magnetic_order": "ferrimagnetic", "kind_of_order_is_decided_in_this_method": false}, "notes_on_the_results": {"notes": ["Every transition is moved up by 0.98 eV, which makes the least direct gap 3.69 eV, as in HSE06. The band gap in HSE06 is 3.65 eV, and without phonons nothing is absorbed between the two.", "The transition across r²SCAN+U's least direct gap, at a point near k = (−0.38, 0.32, 0.24), is weak: its Kane energy 2|p|²/m is 0.03 eV, as a mean over polarisations. The first transition at that point whose mean Kane energy is 1 eV or more lies 1.55 eV higher.", "The polarisations' onsets lie close together: their spread, from where one reaches 1 per μm to where all do, is 0.04 eV.", "Up to 11 eV, the mean ε₂, smoothed by 0.1 eV, has peaks of 5.9 at 5.3 eV and 6.5 at 8.0 eV.", "The remaining notes are on the crystal's structure and ground state.", "The crystal lies 16 meV per atom above another structure of this formula, a measured one (COD 9007389) in space group R-3.", "The magnetic order is undecided, since the lowest states are too close to rank with confidence. Its opposed Ni moments are equal, as in an antiferromagnet, and it counts as ferrimagnetic only because no symmetry relates their sites."]}, "run_times": {"this_property": ["HSE06 single point with band energies (30 atoms, 24 k-points, bands at 10 k-points, spin-polarised): 6.4 min on 16 vCPUs (Intel Xeon).", "r²SCAN+U single point with independent-particle optics (30 atoms, 192 k-points, 278 bands, k·p interpolation between the k-points, spin-polarised): 12 min on 16 vCPUs (Intel Xeon).", "r²SCAN+U single point with independent-particle optics (30 atoms, 192 k-points, 1 k-point for the optics, 103 empty bands, spin-polarised): 17 min on 16 vCPUs (Intel Xeon).", "Together these used 9.4 vCPU-hours."]}}